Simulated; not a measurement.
{"formula": "Fe2Co3Ge", "space_group": "P-3m1", "property": "electric field gradients and quadrupole couplings", "method": {"name": "r²SCAN", "program": "dft", "known_error": "In our tests on 74 crystals, none a known magnet or with a U, 83 quadrupole couplings lay typically 10% from the measured ones, but small ones can be far off, and in four salts with nearly degenerate d orbitals Fe's Mössbauer splittings were mostly 1.6 to 3 times too large."}, "notes": ["The gradients are those of the magnetic state, whose order, uneven filling of the orbitals or slight distortion can give a site a gradient or an asymmetry that the structure's symmetry forbids. An NQR line leaves out the hyperfine field of that order, which would split it.", "The remaining notes are on the crystal's structure and ground state.", "r²SCAN puts the magnetic metals Cr, Fe and Co too low in energy beside many of their compounds, so one that has been made can seem unstable, most of all where that element is among its competing phases.", "r²SCAN can give a metal moments that are too large, or that the real one lacks, and can choose the wrong order."], "caution": "Some of these results are doubtful; see the notes after them.", "structure": {"cell": {"a": 4.025, "c": 9.889}, "sites": [["Fe", "1a", 0, 0, 0], ["Fe", "1b", 0, 0, 0.5], ["Fe", "2d", "1/3", "2/3", 0.1661], ["Co", "2c", 0, 0, 0.2479], ["Co", "2d", "1/3", "2/3", 0.4168], ["Co", "2d", "1/3", "2/3", 0.9195], ["Ge", "2d", "1/3", "2/3", 0.667]], "relaxed_in": "r²SCAN", "starting_structure": "a calculated one from the Alexandria database"}, "values": {"sites": null}, "ground_state": {"method": "r²SCAN", "program": "dft", "energy_above_hull_meV_per_atom": 2, "magnetic_order": "ferromagnetic"}, "notes_on_the_results": {"notes": ["The gradients are for atoms at rest. Vzz is the tensor's principal value of largest size, in 10²¹ V/m², and η its asymmetry. C_Q is the size of eQVzz/h, for ⁵⁹Co, which has spin 7/2 and Q = +420 mb (Stone, IAEA, INDC(NDS)-0833, 2021). A site's number counts its element's sites in the structure's order. None is given as a value, since a gradient at Co didn't settle.", "At Co1, Vzz = −0.83 along c (towards a neighbouring Fe) and η = 0, so ⁵⁹Co has C_Q = 8.43 MHz and its highest NQR line at 1.81 MHz. A coarser mesh of k-points changes it by 5%.", "The gradient at Co2 didn't settle, since its Vzz of about +0.12 changes by 0.08 on a coarser mesh of k-points.", "At Co3, Vzz = +0.72 along c (along its bonds to Fe and Ge) and η = 0, so ⁵⁹Co has C_Q = 7.26 MHz and its highest NQR line at 1.56 MHz.", "By Löwdin's projections, Co1's d orbitals hold 7.88 electrons, and dxy + dx²−y² − (dxz + dyz)/2 − dz² is +0.01, with z along the axis of Vzz; Co3's d orbitals hold 7.80 electrons, and dxy + dx²−y² − (dxz + dyz)/2 − dz² is −0.01, with z along the axis of Vzz. These counts move charge from anions to cations, so they compare only between sites with like neighbours, and to about 0.03 electron. A positive imbalance makes Vzz more positive, but uneven p orbitals, which aren't counted, often outweigh it.", "Vzz at other sites: Fe1 −0.13, Fe2 +0.35, Fe3 −0.07, Ge +0.42. Vzz at Fe2 is unsure, since it changes much with the k-points.", "At another element's site that isn't called unsure, a coarser mesh of k-points may change the gradient by up to a quarter, or by 0.04 × 10²¹ V/m² where it is small."]}, "run_times": {"this_property": ["r²SCAN single point with electric field gradients, 2 runs (12 atoms, spin-polarised): 46 s (576 k-points) and 58 s (1,701 k-points) on 16 vCPUs (AMD EPYC).", "r²SCAN single point (12 atoms, 576 k-points, spin-polarised): 67 s on 16 vCPUs (Intel Xeon).", "Together these used 46 vCPU-minutes."]}}